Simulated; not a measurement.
{"formula": "Zn3N2", "space_group": "Ia-3", "property": "spin–orbit splittings at the band edges", "method": {"name": "r²SCAN with spin–orbit coupling", "program": "our DFT code", "known_error": "In our tests on 11 semiconductors with no atom heavier than tellurium, r²SCAN's split-off energies were typically 5% under the measured ones (in Carrier and Wei, arXiv:cond-mat/0403409), while its gaps are usually too narrow, and its spin splittings have had only one test against measurement (Sakano et al., arXiv:1205.3005)."}, "notes": ["The bands, and so the gap, were made self-consistent with spin–orbit coupling, with no atom moved.", "The crystal has an inversion, which with time reversal keeps every level twofold, so no band's spins are split."], "caution": "The crystal's structure or ground state is in some doubt; see the notes after the results.", "values": {"r²SCAN_gap_without_the_coupling_eV": 0.12, "r²SCAN_gap_with_the_coupling_eV": 0.1, "valence_top_at": "Γ", "conduction_bottom_at": "Γ", "valence_split_off_energy_eV": 0.031, "valence_spin_splitting_meV": 0, "valence_spin_splitting_coefficient_α_eV_Å": 0, "conduction_spin_splitting_meV": 0, "conduction_spin_splitting_coefficient_α_eV_Å": 0}, "measured": ["The measured band gap is 0.99 eV, extrapolated to remove the Moss–Burstein shift, at an unstated temperature, from optical measurements, on single-crystalline films, taken here to be of the form with space group Ia-3 (John et al., Journal of Applied Physics, 2021).", "A measured gap includes the effects of vibrations and of spin–orbit coupling, which usually narrow it, and an optical one is lower again by the exciton's binding. Where the gap is indirect, a value that isn't said to be direct or indirect may be the lowest direct gap.", "Measured on Zn3N2 (cubic anti-bixbyite, Ia-3): band gap 1.2 eV (film, optical transmittance and reflectance).", "Measured on Zn3N2 (cubic, Ia-3): band gap 1.23 eV (film)."], "structure": {"cell": {"a": 9.716}, "sites": [["Zn", "48e", 0.0997, 0.1484, 0.6234], ["N", "8a", 0, 0, 0], ["N", "24d", 0.2706, 0, 0.25]], "relaxed_in": "r²SCAN", "starting_structure": "a calculated one from the Materials Project"}, "ground_state": {"method": "r²SCAN", "program": "our DFT code", "energy_above_hull_meV_per_atom": 0, "magnetic_order": "none"}, "notes_on_the_results": {"notes": ["Without the coupling, the valence edge at Γ is a threefold level. With it, the edge there is twofold, counting spins, and a fourfold level lies 31 meV lower, which is the split-off energy. The coupling has the reverse of its sign in p orbitals, so papers often give this energy a minus sign.", "Without the coupling, the conduction edge isn't a threefold level that lies clear of the other bands, so it gets no split-off energy.", "The remaining notes are on the crystal's structure and ground state.", "Only estimates put some other structures of this formula higher, so one may still be lower. They rest partly on a stored DFT result in ABINIT's r²SCAN, shifted by a fit to the scale of our DFT code's r²SCAN, and partly on a structure that a learned potential relaxed, and DFT didn't.", "In r²SCAN, a gap as narrow as this crystal's is often half the real one, or less."]}, "run_times": {"this_property": ["Our DFT code, r²SCAN+SOC single point with band energies (40 atoms, 32 k-points, with a search for the band edges over many further k-points): 32 s on 16 vCPUs (AMD EPYC)."]}}